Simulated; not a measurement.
{"material": "amorphous Si₀.₈Mg₀.₂O₁.₈ on 4H-SiC", "family": "amorphous insulators on GaN and silicon carbide", "design": {"channel": "4H-SiC", "host": "Si", "guest": "Mg", "share": 0.2, "nitrogen": 0}, "what": "one periodic stack of amorphous Si₀.₈Mg₀.₂O₁.₈ and 4H-SiC(0001), with two interfaces", "formula": "Mg8C120H24O84Si152", "method": "Quenched from the melt with the learned potential PET-MAD, and partly relaxed in r²SCAN with the channel's inner planes held. The barriers use this stack's line-up, HSE06 edges for the channel, and dielectric-dependent PBE0 edges for the vibrating glass. The channel is two mirrored halves, whose backs are capped with hydrogen and face each other across a gap.", "check_against_measurements": {"summary": "Barriers for holes were compared with 18 photoemission values from three groups, mostly of simple oxides on GaN. A change of insulator within one group's values was 0.63 eV off, against 1.03 eV for predicting no change, but among the metal oxides alone it was hardly better than predicting no change. Barriers for electrons failed the same check (1.6 eV off, no better than no change), and oxynitrides, the interface's own dipole and the other properties are unchecked.", "properties": {"barrier for holes": {"bar": "missed, with an error in a change of 0.63 eV, where 0.5 was allowed and predicting no change gives 1.03", "least_change_taken_as_resolved": "0.65 eV"}}, "failed": {"barrier for electrons": "an error in a change of 1.63 eV, against a bar of 0.50 and 1.60 for predicting no change"}}, "known_limit": "Against 12 measured cases on GaN and SiC, ten of this method's conduction edges were within about 0.8 eV, as often high as low. MgO's was about 3 eV too low, and that of an oxide of Al and Ti 1.5 eV too high. So a change in the barrier for electrons between insulators was no better than predicting none.", "caveats": ["By our own rule, a cell is partly crystallised if its cations' strongest Bragg peak is over half a perfect crystal's. Glassy ones have 0.15 to 0.4 of it, and some lie between.", "The hybrid's gaps of these glasses can miss those of real films by about 2 eV either way. Silica's is 9.9 eV against a measured 8.9 (Afanas'ev and Stesmans, 2000), and MgO's barriers on GaN are 2.3 eV for holes and 0.1 for electrons, against a measured 1.2 and 2.8 (Supardan and colleagues, 2019)."], "against_photoemission": "This very pair wasn't compared. In the check's SiO₂ on 4H-SiC, the insulator's conduction edge over the channel's valence edge is 0.13 eV above one group's measured value, and the barrier for holes is 0.88 eV above one group's measured value. This design may miss by another amount.", "quench_ps": 13.8, "partly_crystallised": false, "strongest_bragg_peak_of_the_cations": 0.218, "barriers_ev": {"electrons": 2.338, "holes": 3.231}, "r2scan_gap_at_one_k_point_ev": 2.13, "largest_force_left_ev_angstrom": 0.179, "structure_from_learned_potential": {"lattice_angstrom": [[9.228, 5.328, 0.0], [-9.228, 5.328, 0.0], [0.0, 0.0, 45.352]], "sites_fractional": [["Si", 0.9966, 0.5033, 0.6052], ["Si", 0.1631, 0.8414, 0.6065], ["Si", 0.9932, 0.0021, 0.6039], ["Si", 0.1713, 0.3377, 0.6054], ["Si", 0.3336, 0.6737, 0.6031], ["Si", 0.3323, 0.1712, 0.6041], ["Si", 0.4986, 0.4992, 0.6036], ["Si", 0.6601, 0.8322, 0.6017], ["Si", 0.501, 0.0109, 0.6031], ["Si", 0.6703, 0.3399, 0.6041], ["Si", 0.8318, 0.6664, 0.6044], ["Si", 0.8313, 0.1658, 0.6046], ["C", 0.164, 0.6718, 0.5922], ["C", 0.33, 0.0032, 0.591], ["C", 0.1639, 0.1683, 0.5907], ["C", 0.3337, 0.5045, 0.5903], ["C", 0.4978, 0.8404, 0.5892], ["C", 0.5006, 0.3341, 0.59], ["C", 0.6652, 0.6661, 0.5905], ["C", 0.8285, 0.0002, 0.5895], ["C", 0.6702, 0.1731, 0.5903], ["C", 0.8341, 0.5034, 0.5892], ["C", 0.9969, 0.8362, 0.5913], ["C", 0.0013, 0.3358, 0.5927], ["Si", 0.1657, 0.6678, 0.5494], ["Si", 0.3321, 0.0002, 0.5489], ["Si", 0.1662, 0.167, 0.5489], ["Si", 0.3332, 0.5005, 0.5487], ["Si", 0.4996, 0.8348, 0.5481], ["Si", 0.5003, 0.3333, 0.5486], ["Si", 0.6665, 0.6659, 0.5486], ["Si", 0.8326, 0.0002, 0.5483], ["Si", 0.6677, 0.168, 0.5486], ["Si", 0.8334, 0.5005, 0.5484], ["Si", 0.9996, 0.8337, 0.5491], ["Si", 0.0004, 0.3338, 0.5495], ["C", 0.1667, 0.5, 0.535], ["C", 0.3333, 0.8333, 0.535], ["C", 0.1667, 1.0, 0.535], ["C", 0.3333, 0.3333, 0.535], ["C", 0.5, 0.6667, 0.535], ["C", 0.5, 0.1667, 0.535], ["C", 0.6667, 0.5, 0.535], ["C", 0.8333, 0.8333, 0.535], ["C", 0.6667, 1.0, 0.535], ["C", 0.8333, 0.3333, 0.535], ["C", 0.0, 0.6667, 0.535], ["C", 0.0, 0.1667, 0.535], ["Si", 0.1667, 0.5, 0.4932], ["Si", 0.3333, 0.8333, 0.4932], ["Si", 0.1667, 1.0, 0.4932], ["Si", 0.3333, 0.3333, 0.4932], ["Si", 0.5, 0.6667, 0.4932], ["Si", 0.5, 0.1667, 0.4932], ["Si", 0.6667, 0.5, 0.4932], ["Si", 0.8333, 0.8333, 0.4932], ["Si", 0.6667, 1.0, 0.4932], ["Si", 0.8333, 0.3333, 0.4932], ["Si", 0.0, 0.6667, 0.4932], ["Si", 0.0, 0.1667, 0.4932], ["C", 0.1667, 0.6667, 0.4793], ["C", 0.3333, 0.0, 0.4793], ["C", 0.1667, 0.1667, 0.4793], ["C", 0.3333, 0.5, 0.4793], ["C", 0.5, 0.8333, 0.4793], ["C", 0.5, 0.3333, 0.4793], ["C", 0.6667, 0.6667, 0.4793], ["C", 0.8333, 0.0, 0.4793], ["C", 0.6667, 0.1667, 0.4793], ["C", 0.8333, 0.5, 0.4793], ["C", 0.0, 0.8333, 0.4793], ["C", 0.0, 0.3333, 0.4793], ["Si", 0.1667, 0.6667, 0.4377], ["Si", 0.3333, 0.0, 0.4377], ["Si", 0.1667, 0.1667, 0.4377], ["Si", 0.3333, 0.5, 0.4377], ["Si", 0.5, 0.8333, 0.4377], ["Si", 0.5, 0.3333, 0.4377], ["Si", 0.6667, 0.6667, 0.4377], ["Si", 0.8333, 0.0, 0.4377], ["Si", 0.6667, 0.1667, 0.4377], ["Si", 0.8333, 0.5, 0.4377], ["Si", 0.0, 0.8333, 0.4377], ["Si", 0.0, 0.3333, 0.4377], ["C", 1.0, 0.5, 0.4239], ["C", 0.1667, 0.8333, 0.4239], ["C", 0.0, 0.0, 0.4239], ["C", 0.1667, 0.3333, 0.4239], ["C", 0.3333, 0.6667, 0.4239], ["C", 0.3333, 0.1667, 0.4239], ["C", 0.5, 0.5, 0.4239], ["C", 0.6667, 0.8333, 0.4239], ["C", 0.5, 1.0, 0.4239], ["C", 0.6667, 0.3333, 0.4239], ["C", 0.8333, 0.6667, 0.4239], ["C", 0.8333, 0.1667, 0.4239], ["Si", 1.0, 0.5, 0.3822], ["Si", 0.1667, 0.8333, 0.3822], ["Si", 0.0, 0.0, 0.3822], ["Si", 0.1667, 0.3333, 0.3822], ["Si", 0.3333, 0.6667, 0.3822], ["Si", 0.3333, 0.1667, 0.3822], ["Si", 0.5, 0.5, 0.3822], ["Si", 0.6667, 0.8333, 0.3822], ["Si", 0.5, 1.0, 0.3822], ["Si", 0.6667, 0.3333, 0.3822], ["Si", 0.8333, 0.6667, 0.3822], ["Si", 0.8333, 0.1667, 0.3822], ["C", 0.1667, 0.6667, 0.3683], ["C", 0.3333, 0.0, 0.3683], ["C", 0.1667, 0.1667, 0.3683], ["C", 0.3333, 0.5, 0.3683], ["C", 0.5, 0.8333, 0.3683], ["C", 0.5, 0.3333, 0.3683], ["C", 0.6667, 0.6667, 0.3683], ["C", 0.8333, 0.0, 0.3683], ["C", 0.6667, 0.1667, 0.3683], ["C", 0.8333, 0.5, 0.3683], ["C", 0.0, 0.8333, 0.3683], ["C", 0.0, 0.3333, 0.3683], ["H", 0.1667, 0.6667, 0.3447], ["H", 0.3333, 0.0, 0.3447], ["H", 0.1667, 0.1667, 0.3447], ["H", 0.3333, 0.5, 0.3447], ["H", 0.5, 0.8333, 0.3447], ["H", 0.5, 0.3333, 0.3447], ["H", 0.6667, 0.6667, 0.3447], ["H", 0.8333, 0.0, 0.3447], ["H", 0.6667, 0.1667, 0.3447], ["H", 0.8333, 0.5, 0.3447], ["H", 0.0, 0.8333, 0.3447], ["H", 0.0, 0.3333, 0.3447], ["Si", 0.9984, 0.4965, 0.9994], ["Si", 0.1698, 0.8373, 0.9998], ["Si", 0.0028, 0.0028, 0.9984], ["Si", 0.1699, 0.3345, 0.0015], ["Si", 0.335, 0.6637, 0.9993], ["Si", 0.3358, 0.1661, 0.0009], ["Si", 0.5015, 0.4996, 1.0], ["Si", 0.6678, 0.8309, 0.9981], ["Si", 0.5006, 0.0002, 0.0014], ["Si", 0.6731, 0.3333, 0.9992], ["Si", 0.8405, 0.6682, 0.9971], ["Si", 0.835, 0.1664, 0.0008], ["C", 0.1673, 0.6663, 0.0117], ["C", 0.3344, 0.9998, 0.0154], ["C", 0.1685, 0.1668, 0.0137], ["C", 0.3362, 0.5011, 0.0151], ["C", 0.5011, 0.8316, 0.0128], ["C", 0.5044, 0.3337, 0.0127], ["C", 0.6704, 0.6663, 0.0122], ["C", 0.8341, 0.9984, 0.0126], ["C", 0.6681, 0.1657, 0.0144], ["C", 0.8357, 0.5008, 0.0137], ["C", 0.0033, 0.8367, 0.0129], ["C", 0.0021, 0.3331, 0.0144], ["Si", 0.1665, 0.6664, 0.0549], ["Si", 0.3331, 0.9998, 0.0562], ["Si", 0.1666, 0.1661, 0.0555], ["Si", 0.334, 0.5006, 0.056], ["Si", 0.5002, 0.8326, 0.0551], ["Si", 0.5013, 0.3337, 0.0551], ["Si", 0.6676, 0.6667, 0.0546], ["Si", 0.8333, 0.9993, 0.055], ["Si", 0.6669, 0.1668, 0.0557], ["Si", 0.8336, 0.5004, 0.0551], ["Si", 0.0005, 0.8341, 0.0549], ["Si", 0.0002, 0.3335, 0.0558], ["C", 0.1667, 0.5, 0.0693], ["C", 0.3333, 0.8333, 0.0693], ["C", 0.1667, 1.0, 0.0693], ["C", 0.3333, 0.3333, 0.0693], ["C", 0.5, 0.6667, 0.0693], ["C", 0.5, 0.1667, 0.0693], ["C", 0.6667, 0.5, 0.0693], ["C", 0.8333, 0.8333, 0.0693], ["C", 0.6667, 1.0, 0.0693], ["C", 0.8333, 0.3333, 0.0693], ["C", 0.0, 0.6667, 0.0693], ["C", 0.0, 0.1667, 0.0693], ["Si", 0.1667, 0.5, 0.111], ["Si", 0.3333, 0.8333, 0.111], ["Si", 0.1667, 1.0, 0.111], ["Si", 0.3333, 0.3333, 0.111], ["Si", 0.5, 0.6667, 0.111], ["Si", 0.5, 0.1667, 0.111], ["Si", 0.6667, 0.5, 0.111], ["Si", 0.8333, 0.8333, 0.111], ["Si", 0.6667, 1.0, 0.111], ["Si", 0.8333, 0.3333, 0.111], ["Si", 0.0, 0.6667, 0.111], ["Si", 0.0, 0.1667, 0.111], ["C", 0.1667, 0.6667, 0.1249], ["C", 0.3333, 0.0, 0.1249], ["C", 0.1667, 0.1667, 0.1249], ["C", 0.3333, 0.5, 0.1249], ["C", 0.5, 0.8333, 0.1249], ["C", 0.5, 0.3333, 0.1249], ["C", 0.6667, 0.6667, 0.1249], ["C", 0.8333, 0.0, 0.1249], ["C", 0.6667, 0.1667, 0.1249], ["C", 0.8333, 0.5, 0.1249], ["C", 0.0, 0.8333, 0.1249], ["C", 0.0, 0.3333, 0.1249], ["Si", 0.1667, 0.6667, 0.1666], ["Si", 0.3333, 0.0, 0.1666], ["Si", 0.1667, 0.1667, 0.1666], ["Si", 0.3333, 0.5, 0.1666], ["Si", 0.5, 0.8333, 0.1666], ["Si", 0.5, 0.3333, 0.1666], ["Si", 0.6667, 0.6667, 0.1666], ["Si", 0.8333, 0.0, 0.1666], ["Si", 0.6667, 0.1667, 0.1666], ["Si", 0.8333, 0.5, 0.1666], ["Si", 0.0, 0.8333, 0.1666], ["Si", 0.0, 0.3333, 0.1666], ["C", 1.0, 0.5, 0.1803], ["C", 0.1667, 0.8333, 0.1803], ["C", 0.0, 0.0, 0.1803], ["C", 0.1667, 0.3333, 0.1803], ["C", 0.3333, 0.6667, 0.1803], ["C", 0.3333, 0.1667, 0.1803], ["C", 0.5, 0.5, 0.1803], ["C", 0.6667, 0.8333, 0.1803], ["C", 0.5, 1.0, 0.1803], ["C", 0.6667, 0.3333, 0.1803], ["C", 0.8333, 0.6667, 0.1803], ["C", 0.8333, 0.1667, 0.1803], ["Si", 1.0, 0.5, 0.2221], ["Si", 0.1667, 0.8333, 0.2221], ["Si", 0.0, 0.0, 0.2221], ["Si", 0.1667, 0.3333, 0.2221], ["Si", 0.3333, 0.6667, 0.2221], ["Si", 0.3333, 0.1667, 0.2221], ["Si", 0.5, 0.5, 0.2221], ["Si", 0.6667, 0.8333, 0.2221], ["Si", 0.5, 1.0, 0.2221], ["Si", 0.6667, 0.3333, 0.2221], ["Si", 0.8333, 0.6667, 0.2221], ["Si", 0.8333, 0.1667, 0.2221], ["C", 0.1667, 0.6667, 0.236], ["C", 0.3333, 0.0, 0.236], ["C", 0.1667, 0.1667, 0.236], ["C", 0.3333, 0.5, 0.236], ["C", 0.5, 0.8333, 0.236], ["C", 0.5, 0.3333, 0.236], ["C", 0.6667, 0.6667, 0.236], ["C", 0.8333, 0.0, 0.236], ["C", 0.6667, 0.1667, 0.236], ["C", 0.8333, 0.5, 0.236], ["C", 0.0, 0.8333, 0.236], ["C", 0.0, 0.3333, 0.236], ["H", 0.1667, 0.6667, 0.2596], ["H", 0.3333, 0.0, 0.2596], ["H", 0.1667, 0.1667, 0.2596], ["H", 0.3333, 0.5, 0.2596], ["H", 0.5, 0.8333, 0.2596], ["H", 0.5, 0.3333, 0.2596], ["H", 0.6667, 0.6667, 0.2596], ["H", 0.8333, 0.0, 0.2596], ["H", 0.6667, 0.1667, 0.2596], ["H", 0.8333, 0.5, 0.2596], ["H", 0.0, 0.8333, 0.2596], ["H", 0.0, 0.3333, 0.2596], ["O", 0.1628, 0.7153, 0.8033], ["O", 0.0362, 0.5524, 0.7304], ["O", 0.3439, 0.5042, 0.7295], ["Si", 0.1771, 0.7215, 0.8765], ["O", 0.093, 0.9886, 0.6917], ["Si", 0.4382, 0.1495, 0.8916], ["O", 0.3213, 0.4955, 0.9158], ["O", 0.6916, 0.3622, 0.6402], ["O", 0.9996, 0.1678, 0.6873], ["O", 0.6302, 0.2528, 0.802], ["Si", 0.1703, 0.3585, 0.8299], ["O", 0.1284, 0.4675, 0.8143], ["O", 0.0071, 0.0173, 0.9623], ["O", 0.1725, 0.867, 0.8692], ["O", 0.5133, 0.8941, 0.6784], ["Si", 0.4355, 0.6612, 0.7149], ["O", 0.7167, 0.0622, 0.7315], ["O", 0.4824, 0.4761, 0.6396], ["O", 0.3575, 0.0167, 0.917], ["O", 0.0654, 0.1983, 0.9122], ["O", 0.4154, 0.3468, 0.7542], ["O", 0.0552, 0.5992, 0.8548], ["O", 0.8312, 0.6462, 0.6405], ["Si", 0.0584, 0.5687, 0.8203], ["O", 0.8391, 0.1831, 0.9649], ["O", 0.336, 0.7438, 0.8719], ["O", 0.6024, 0.5362, 0.8628], ["Si", 0.7358, 0.664, 0.8826], ["Si", 0.3434, 0.3376, 0.6554], ["Si", 0.7802, 0.3146, 0.8201], ["Si", 0.5592, 0.7681, 0.7963], ["Si", 0.8315, 0.5046, 0.6555], ["O", 0.3339, 0.1926, 0.6403], ["Si", 0.4924, 0.5294, 0.838], ["O", 0.5176, 0.6847, 0.8281], ["Mg", 0.5268, 0.929, 0.8728], ["O", 0.5949, 0.7818, 0.7279], ["O", 0.8879, 0.9929, 0.8126], ["Si", 0.6557, 0.1743, 0.7283], ["Si", 0.6681, 0.8468, 0.9266], ["O", 0.5372, 0.8616, 0.9138], ["O", 0.7415, 0.0333, 0.8582], ["O", 0.7821, 0.334, 0.7353], ["O", 0.1634, 0.2032, 0.7322], ["O", 0.7846, 0.3269, 0.855], ["Si", 0.3713, 0.3163, 0.7892], ["Si", 0.4975, 0.7606, 0.6586], ["Mg", 0.3369, 0.6954, 0.9158], ["Si", 0.8643, 0.5044, 0.7263], ["O", 0.3427, 0.0111, 0.6842], ["Si", 0.3438, 0.0088, 0.9517], ["O", 0.2833, 0.1547, 0.8827], ["O", 0.771, 0.9369, 0.6833], ["O", 0.5092, 0.0475, 0.638], ["Mg", 0.8962, 0.1991, 0.8851], ["O", 0.898, 0.9696, 0.7327], ["O", 0.8366, 0.6063, 0.8958], ["Mg", 0.7783, 0.598, 0.7877], ["O", 0.2005, 0.3404, 0.6416], ["O", 0.2196, 0.2988, 0.8011], ["O", 0.1398, 0.6799, 0.911], ["Mg", 0.8715, 0.8866, 0.7743], ["O", 0.5221, 0.1278, 0.7509], ["O", 0.8625, 0.6767, 0.9624], ["Mg", 0.7439, 0.393, 0.8907], ["O", 0.8147, 0.787, 0.8571], ["O", 0.4807, 0.9997, 0.9655], ["O", 0.507, 0.4481, 0.8081], ["Mg", 0.9846, 0.7045, 0.9291], ["Si", 0.142, 0.9922, 0.8789], ["Si", 0.4955, 0.0344, 0.6734], ["O", 0.3504, 0.6931, 0.6389], ["O", 0.3262, 0.4347, 0.8496], ["Si", 0.4858, 0.1252, 0.7861], ["O", 0.6373, 0.8158, 0.6373], ["Si", 0.1738, 0.7089, 0.7236], ["O", 0.8222, 0.9903, 0.9187], ["O", 0.9703, 0.0046, 0.6398], ["O", 0.1146, 0.764, 0.6966], ["Si", 0.8895, 0.0638, 0.6616], ["O", 0.8186, 0.5956, 0.7467], ["O", 0.8421, 0.2093, 0.8098], ["O", 0.698, 0.3275, 0.9634], ["O", 0.8291, 0.5075, 0.6906], ["O", 0.2338, 0.8163, 0.7518], ["O", 0.4068, 0.7291, 0.7792], ["O", 0.9804, 0.472, 0.9631], ["O", 0.975, 0.5053, 0.6412], ["Si", 0.0435, 0.082, 0.7111], ["O", 0.1554, 0.8641, 0.6423], ["Si", 0.3224, 0.345, 0.7258], ["O", 0.8437, 0.3122, 0.9145], ["Si", 0.7755, 0.0482, 0.8235], ["O", 0.6117, 0.1653, 0.6935], ["O", 0.0655, 0.2708, 0.8564], ["Si", 0.3299, 0.4843, 0.9506], ["O", 0.8881, 0.4848, 0.8068], ["O", 0.6731, 0.732, 0.7806], ["O", 0.1931, 0.861, 0.9631], ["O", 0.0422, 0.9396, 0.9095], ["O", 0.4789, 0.6387, 0.6818], ["Mg", 0.2348, 0.3227, 0.889], ["Si", 0.7336, 0.933, 0.7181], ["O", 0.8284, 0.1462, 0.641], ["Si", 0.8394, 0.3227, 0.9494], ["O", 0.6349, 0.9399, 0.8038], ["Si", 0.9292, 0.8849, 0.832], ["O", 0.6706, 0.7156, 0.9088], ["O", 0.3168, 0.7098, 0.7124], ["O", 0.1877, 0.3483, 0.9655], ["O", 0.4866, 0.0821, 0.8664], ["O", 0.4074, 0.9598, 0.7967], ["O", 0.3557, 0.3282, 0.691], ["O", 0.6625, 0.8263, 0.9622], ["O", 0.5483, 0.3042, 0.9039], ["O", 0.4758, 0.4921, 0.964], ["Si", 0.3037, 0.8034, 0.7828], ["O", 0.0667, 0.0087, 0.8496], ["Si", 0.1738, 0.9082, 0.6772], ["Si", 0.9902, 0.0446, 0.9276], ["O", 0.336, 0.1474, 0.9649], ["O", 0.3336, 0.6375, 0.9627], ["O", 0.3605, 0.1632, 0.7937], ["O", 0.9335, 0.791, 0.8046]]}, "structure_after_r2scan": {"lattice_angstrom": [[9.228, 5.328, 0.0], [-9.228, 5.328, 0.0], [0.0, 0.0, 45.352]], "sites_fractional": [["Si", 0.9963, 0.502, 0.6057], ["Si", 0.1637, 0.8398, 0.6064], ["Si", 0.9931, 0.0004, 0.6043], ["Si", 0.1712, 0.3362, 0.6056], ["Si", 0.3342, 0.6711, 0.6038], ["Si", 0.3324, 0.1697, 0.6041], ["Si", 0.4982, 0.4979, 0.6038], ["Si", 0.6603, 0.8318, 0.6023], ["Si", 0.5013, 0.0091, 0.6037], ["Si", 0.6693, 0.3383, 0.6043], ["Si", 0.8316, 0.6656, 0.6046], ["Si", 0.8323, 0.1653, 0.605], ["C", 0.1647, 0.6702, 0.5928], ["C", 0.3309, 0.0021, 0.5912], ["C", 0.1635, 0.1666, 0.5909], ["C", 0.3334, 0.503, 0.5904], ["C", 0.4976, 0.8388, 0.5897], ["C", 0.5006, 0.3333, 0.5901], ["C", 0.6651, 0.6658, 0.5908], ["C", 0.8287, 0.9993, 0.5898], ["C", 0.6701, 0.1717, 0.5908], ["C", 0.8338, 0.5023, 0.5894], ["C", 0.9971, 0.8351, 0.5915], ["C", 0.0015, 0.3354, 0.593], ["Si", 0.1659, 0.6675, 0.5496], ["Si", 0.3324, 0.0001, 0.549], ["Si", 0.1659, 0.1665, 0.549], ["Si", 0.3331, 0.5002, 0.5488], ["Si", 0.4994, 0.8347, 0.5484], ["Si", 0.5004, 0.3332, 0.5486], ["Si", 0.6664, 0.6658, 0.5488], ["Si", 0.8324, 0.9999, 0.5485], ["Si", 0.6677, 0.1678, 0.5489], ["Si", 0.8334, 0.5003, 0.5485], ["Si", 0.9995, 0.8335, 0.5492], ["Si", 0.0005, 0.3338, 0.5497], ["C", 0.1667, 0.5, 0.535], ["C", 0.3333, 0.8333, 0.535], ["C", 0.1667, 1.0, 0.535], ["C", 0.3333, 0.3333, 0.535], ["C", 0.5, 0.6667, 0.535], ["C", 0.5, 0.1667, 0.535], ["C", 0.6667, 0.5, 0.535], ["C", 0.8333, 0.8333, 0.535], ["C", 0.6667, 1.0, 0.535], ["C", 0.8333, 0.3333, 0.535], ["C", 0.0, 0.6667, 0.535], ["C", 0.0, 0.1667, 0.535], ["Si", 0.1667, 0.5, 0.4932], ["Si", 0.3333, 0.8333, 0.4932], ["Si", 0.1667, 1.0, 0.4932], ["Si", 0.3333, 0.3333, 0.4932], ["Si", 0.5, 0.6667, 0.4932], ["Si", 0.5, 0.1667, 0.4932], ["Si", 0.6667, 0.5, 0.4932], ["Si", 0.8333, 0.8333, 0.4932], ["Si", 0.6667, 1.0, 0.4932], ["Si", 0.8333, 0.3333, 0.4932], ["Si", 0.0, 0.6667, 0.4932], ["Si", 0.0, 0.1667, 0.4932], ["C", 0.1667, 0.6667, 0.4793], ["C", 0.3333, 0.0, 0.4793], ["C", 0.1667, 0.1667, 0.4793], ["C", 0.3333, 0.5, 0.4793], ["C", 0.5, 0.8333, 0.4793], ["C", 0.5, 0.3333, 0.4793], ["C", 0.6667, 0.6667, 0.4793], ["C", 0.8333, 0.0, 0.4793], ["C", 0.6667, 0.1667, 0.4793], ["C", 0.8333, 0.5, 0.4793], ["C", 0.0, 0.8333, 0.4793], ["C", 0.0, 0.3333, 0.4793], ["Si", 0.1667, 0.6667, 0.4377], ["Si", 0.3333, 0.0, 0.4377], ["Si", 0.1667, 0.1667, 0.4377], ["Si", 0.3333, 0.5, 0.4377], ["Si", 0.5, 0.8333, 0.4377], ["Si", 0.5, 0.3333, 0.4377], ["Si", 0.6667, 0.6667, 0.4377], ["Si", 0.8333, 0.0, 0.4377], ["Si", 0.6667, 0.1667, 0.4377], ["Si", 0.8333, 0.5, 0.4377], ["Si", 0.0, 0.8333, 0.4377], ["Si", 0.0, 0.3333, 0.4377], ["C", 1.0, 0.5, 0.4239], ["C", 0.1667, 0.8333, 0.4239], ["C", 0.0, 0.0, 0.4239], ["C", 0.1667, 0.3333, 0.4239], ["C", 0.3333, 0.6667, 0.4239], ["C", 0.3333, 0.1667, 0.4239], ["C", 0.5, 0.5, 0.4239], ["C", 0.6667, 0.8333, 0.4239], ["C", 0.5, 1.0, 0.4239], ["C", 0.6667, 0.3333, 0.4239], ["C", 0.8333, 0.6667, 0.4239], ["C", 0.8333, 0.1667, 0.4239], ["Si", 1.0, 0.5, 0.3822], ["Si", 0.1667, 0.8333, 0.3822], ["Si", 0.0, 0.0, 0.3822], ["Si", 0.1667, 0.3333, 0.3822], ["Si", 0.3333, 0.6667, 0.3822], ["Si", 0.3333, 0.1667, 0.3822], ["Si", 0.5, 0.5, 0.3822], ["Si", 0.6667, 0.8333, 0.3822], ["Si", 0.5, 1.0, 0.3822], ["Si", 0.6667, 0.3333, 0.3822], ["Si", 0.8333, 0.6667, 0.3822], ["Si", 0.8333, 0.1667, 0.3822], ["C", 0.1667, 0.6667, 0.3683], ["C", 0.3333, 0.0, 0.3683], ["C", 0.1667, 0.1667, 0.3683], ["C", 0.3333, 0.5, 0.3683], ["C", 0.5, 0.8333, 0.3683], ["C", 0.5, 0.3333, 0.3683], ["C", 0.6667, 0.6667, 0.3683], ["C", 0.8333, 0.0, 0.3683], ["C", 0.6667, 0.1667, 0.3683], ["C", 0.8333, 0.5, 0.3683], ["C", 0.0, 0.8333, 0.3683], ["C", 0.0, 0.3333, 0.3683], ["H", 0.1667, 0.6667, 0.3447], ["H", 0.3333, 0.0, 0.3447], ["H", 0.1667, 0.1667, 0.3447], ["H", 0.3333, 0.5, 0.3447], ["H", 0.5, 0.8333, 0.3447], ["H", 0.5, 0.3333, 0.3447], ["H", 0.6667, 0.6667, 0.3447], ["H", 0.8333, 0.0, 0.3447], ["H", 0.6667, 0.1667, 0.3447], ["H", 0.8333, 0.5, 0.3447], ["H", 0.0, 0.8333, 0.3447], ["H", 0.0, 0.3333, 0.3447], ["Si", 0.996, 0.4936, 0.9993], ["Si", 0.169, 0.8341, 0.9998], ["Si", 0.0012, 0.9996, 0.9977], ["Si", 0.1685, 0.3313, 0.0016], ["Si", 0.3336, 0.6603, 0.9992], ["Si", 0.3342, 0.1629, 0.0006], ["Si", 0.5005, 0.4966, 0.0002], ["Si", 0.6665, 0.8281, 0.9979], ["Si", 0.4997, 0.9977, 0.0013], ["Si", 0.6711, 0.33, 0.9995], ["Si", 0.839, 0.665, 0.9974], ["Si", 0.8337, 0.1631, 0.0013], ["C", 0.166, 0.663, 0.0115], ["C", 0.3336, 0.9974, 0.0154], ["C", 0.1669, 0.1636, 0.0134], ["C", 0.335, 0.4984, 0.0151], ["C", 0.5, 0.8291, 0.0125], ["C", 0.5028, 0.3306, 0.0127], ["C", 0.6693, 0.664, 0.0122], ["C", 0.8332, 0.9955, 0.0125], ["C", 0.6669, 0.1629, 0.0146], ["C", 0.834, 0.4978, 0.0138], ["C", 0.0024, 0.8345, 0.0126], ["C", 0.0012, 0.3311, 0.0142], ["Si", 0.1661, 0.6657, 0.0547], ["Si", 0.3329, 0.9995, 0.056], ["Si", 0.1663, 0.1654, 0.0553], ["Si", 0.3338, 0.5002, 0.0559], ["Si", 0.5, 0.8321, 0.0549], ["Si", 0.501, 0.333, 0.0551], ["Si", 0.6674, 0.6663, 0.0545], ["Si", 0.8332, 0.9986, 0.0548], ["Si", 0.6665, 0.1662, 0.0557], ["Si", 0.8333, 0.4998, 0.0551], ["Si", 0.0004, 0.834, 0.0547], ["Si", 0.0001, 0.3333, 0.0556], ["C", 0.1667, 0.5, 0.0693], ["C", 0.3333, 0.8333, 0.0693], ["C", 0.1667, 1.0, 0.0693], ["C", 0.3333, 0.3333, 0.0693], ["C", 0.5, 0.6667, 0.0693], ["C", 0.5, 0.1667, 0.0693], ["C", 0.6667, 0.5, 0.0693], ["C", 0.8333, 0.8333, 0.0693], ["C", 0.6667, 1.0, 0.0693], ["C", 0.8333, 0.3333, 0.0693], ["C", 0.0, 0.6667, 0.0693], ["C", 0.0, 0.1667, 0.0693], ["Si", 0.1667, 0.5, 0.111], ["Si", 0.3333, 0.8333, 0.111], ["Si", 0.1667, 1.0, 0.111], ["Si", 0.3333, 0.3333, 0.111], ["Si", 0.5, 0.6667, 0.111], ["Si", 0.5, 0.1667, 0.111], ["Si", 0.6667, 0.5, 0.111], ["Si", 0.8333, 0.8333, 0.111], ["Si", 0.6667, 1.0, 0.111], ["Si", 0.8333, 0.3333, 0.111], ["Si", 0.0, 0.6667, 0.111], ["Si", 0.0, 0.1667, 0.111], ["C", 0.1667, 0.6667, 0.1249], ["C", 0.3333, 0.0, 0.1249], ["C", 0.1667, 0.1667, 0.1249], ["C", 0.3333, 0.5, 0.1249], ["C", 0.5, 0.8333, 0.1249], ["C", 0.5, 0.3333, 0.1249], ["C", 0.6667, 0.6667, 0.1249], ["C", 0.8333, 0.0, 0.1249], ["C", 0.6667, 0.1667, 0.1249], ["C", 0.8333, 0.5, 0.1249], ["C", 0.0, 0.8333, 0.1249], ["C", 0.0, 0.3333, 0.1249], ["Si", 0.1667, 0.6667, 0.1666], ["Si", 0.3333, 0.0, 0.1666], ["Si", 0.1667, 0.1667, 0.1666], ["Si", 0.3333, 0.5, 0.1666], ["Si", 0.5, 0.8333, 0.1666], ["Si", 0.5, 0.3333, 0.1666], ["Si", 0.6667, 0.6667, 0.1666], ["Si", 0.8333, 0.0, 0.1666], ["Si", 0.6667, 0.1667, 0.1666], ["Si", 0.8333, 0.5, 0.1666], ["Si", 0.0, 0.8333, 0.1666], ["Si", 0.0, 0.3333, 0.1666], ["C", 1.0, 0.5, 0.1803], ["C", 0.1667, 0.8333, 0.1803], ["C", 0.0, 0.0, 0.1803], ["C", 0.1667, 0.3333, 0.1803], ["C", 0.3333, 0.6667, 0.1803], ["C", 0.3333, 0.1667, 0.1803], ["C", 0.5, 0.5, 0.1803], ["C", 0.6667, 0.8333, 0.1803], ["C", 0.5, 1.0, 0.1803], ["C", 0.6667, 0.3333, 0.1803], ["C", 0.8333, 0.6667, 0.1803], ["C", 0.8333, 0.1667, 0.1803], ["Si", 1.0, 0.5, 0.2221], ["Si", 0.1667, 0.8333, 0.2221], ["Si", 0.0, 0.0, 0.2221], ["Si", 0.1667, 0.3333, 0.2221], ["Si", 0.3333, 0.6667, 0.2221], ["Si", 0.3333, 0.1667, 0.2221], ["Si", 0.5, 0.5, 0.2221], ["Si", 0.6667, 0.8333, 0.2221], ["Si", 0.5, 1.0, 0.2221], ["Si", 0.6667, 0.3333, 0.2221], ["Si", 0.8333, 0.6667, 0.2221], ["Si", 0.8333, 0.1667, 0.2221], ["C", 0.1667, 0.6667, 0.236], ["C", 0.3333, 0.0, 0.236], ["C", 0.1667, 0.1667, 0.236], ["C", 0.3333, 0.5, 0.236], ["C", 0.5, 0.8333, 0.236], ["C", 0.5, 0.3333, 0.236], ["C", 0.6667, 0.6667, 0.236], ["C", 0.8333, 0.0, 0.236], ["C", 0.6667, 0.1667, 0.236], ["C", 0.8333, 0.5, 0.236], ["C", 0.0, 0.8333, 0.236], ["C", 0.0, 0.3333, 0.236], ["H", 0.1667, 0.6667, 0.2596], ["H", 0.3333, 0.0, 0.2596], ["H", 0.1667, 0.1667, 0.2596], ["H", 0.3333, 0.5, 0.2596], ["H", 0.5, 0.8333, 0.2596], ["H", 0.5, 0.3333, 0.2596], ["H", 0.6667, 0.6667, 0.2596], ["H", 0.8333, 0.0, 0.2596], ["H", 0.6667, 0.1667, 0.2596], ["H", 0.8333, 0.5, 0.2596], ["H", 0.0, 0.8333, 0.2596], ["H", 0.0, 0.3333, 0.2596], ["O", 0.1457, 0.679, 0.7993], ["O", 0.0258, 0.54, 0.7299], ["O", 0.3803, 0.5014, 0.7319], ["Si", 0.1688, 0.6987, 0.876], ["O", 0.0901, 0.9743, 0.6929], ["Si", 0.4295, 0.1295, 0.8898], ["O", 0.3226, 0.4831, 0.9158], ["O", 0.6894, 0.3604, 0.6406], ["O", 0.005, 0.1617, 0.6877], ["O", 0.6223, 0.2141, 0.8057], ["Si", 0.1701, 0.3336, 0.8297], ["O", 0.1227, 0.4413, 0.8153], ["O", 0.0036, 0.0109, 0.9614], ["O", 0.1679, 0.847, 0.8716], ["O", 0.4995, 0.8822, 0.68], ["Si", 0.4459, 0.6556, 0.716], ["O", 0.7427, 0.0806, 0.7323], ["O", 0.4819, 0.4741, 0.6398], ["O", 0.3534, 0.0065, 0.9167], ["O", 0.0614, 0.1956, 0.9126], ["O", 0.4188, 0.3175, 0.7542], ["O", 0.047, 0.5831, 0.853], ["O", 0.83, 0.6453, 0.6407], ["Si", 0.0491, 0.5403, 0.8194], ["O", 0.8373, 0.178, 0.9653], ["O", 0.3277, 0.7215, 0.8705], ["O", 0.6013, 0.5216, 0.8632], ["Si", 0.7359, 0.6461, 0.8838], ["Si", 0.3438, 0.3339, 0.6553], ["Si", 0.7803, 0.2755, 0.8213], ["Si", 0.5505, 0.7358, 0.7934], ["Si", 0.829, 0.5034, 0.6555], ["O", 0.3349, 0.1896, 0.6402], ["Si", 0.4923, 0.5084, 0.8378], ["O", 0.5139, 0.6601, 0.8262], ["Mg", 0.5208, 0.9052, 0.871], ["O", 0.5956, 0.7939, 0.7293], ["O", 0.8729, 0.946, 0.8099], ["Si", 0.6557, 0.1696, 0.7301], ["Si", 0.667, 0.8351, 0.9262], ["O", 0.5331, 0.8422, 0.9125], ["O", 0.7288, 0.9977, 0.8546], ["O", 0.7575, 0.3381, 0.7376], ["O", 0.169, 0.1983, 0.7321], ["O", 0.7971, 0.292, 0.8558], ["Si", 0.3738, 0.2908, 0.7893], ["Si", 0.4993, 0.7568, 0.6596], ["Mg", 0.3337, 0.6786, 0.9147], ["Si", 0.8584, 0.5046, 0.7263], ["O", 0.342, 0.0103, 0.6846], ["Si", 0.3421, 0.0031, 0.9514], ["O", 0.2761, 0.1346, 0.8798], ["O", 0.7671, 0.9427, 0.6839], ["O", 0.5116, 0.043, 0.639], ["Mg", 0.8886, 0.1838, 0.8829], ["O", 0.8988, 0.9568, 0.7322], ["O", 0.8284, 0.5784, 0.8968], ["Mg", 0.7483, 0.5403, 0.7904], ["O", 0.2007, 0.3371, 0.6418], ["O", 0.226, 0.283, 0.8002], ["O", 0.1319, 0.6482, 0.9101], ["Mg", 0.8552, 0.7974, 0.7663], ["O", 0.5236, 0.1009, 0.7534], ["O", 0.861, 0.6687, 0.9628], ["Mg", 0.7357, 0.3675, 0.889], ["O", 0.8193, 0.7685, 0.8585], ["O", 0.481, 0.9986, 0.9654], ["O", 0.5125, 0.421, 0.8087], ["Mg", 0.9703, 0.646, 0.9318], ["Si", 0.1321, 0.9727, 0.8763], ["Si", 0.4937, 0.0286, 0.6742], ["O", 0.3525, 0.6837, 0.6397], ["O", 0.326, 0.4135, 0.8493], ["Si", 0.4802, 0.0915, 0.7885], ["O", 0.6387, 0.8187, 0.638], ["Si", 0.1721, 0.6897, 0.7223], ["O", 0.8169, 0.9828, 0.9179], ["O", 0.9688, 0.0001, 0.6403], ["O", 0.1223, 0.7533, 0.6953], ["Si", 0.891, 0.0628, 0.662], ["O", 0.828, 0.6069, 0.7478], ["O", 0.8402, 0.174, 0.808], ["O", 0.6941, 0.3209, 0.9636], ["O", 0.8233, 0.507, 0.6909], ["O", 0.2382, 0.7993, 0.75], ["O", 0.394, 0.6963, 0.7778], ["O", 0.9733, 0.4688, 0.9625], ["O", 0.9725, 0.5031, 0.6418], ["Si", 0.0462, 0.0744, 0.7117], ["O", 0.1564, 0.8607, 0.6424], ["Si", 0.3329, 0.335, 0.7262], ["O", 0.8367, 0.2996, 0.9148], ["Si", 0.7678, 0.0082, 0.8203], ["O", 0.6089, 0.1557, 0.6954], ["O", 0.0651, 0.24, 0.8554], ["Si", 0.3287, 0.477, 0.9507], ["O", 0.8765, 0.4456, 0.8071], ["O", 0.6515, 0.6851, 0.7775], ["O", 0.1946, 0.8548, 0.9633], ["O", 0.0347, 0.9381, 0.9064], ["O", 0.4964, 0.6422, 0.6829], ["Mg", 0.2344, 0.3062, 0.8895], ["Si", 0.7409, 0.9401, 0.7192], ["O", 0.8337, 0.1486, 0.6415], ["Si", 0.8329, 0.3128, 0.9495], ["O", 0.6279, 0.9093, 0.7992], ["Si", 0.9186, 0.8468, 0.8301], ["O", 0.6756, 0.7032, 0.9099], ["O", 0.3029, 0.6677, 0.7119], ["O", 0.1857, 0.3438, 0.9656], ["O", 0.4823, 0.0601, 0.8656], ["O", 0.3935, 0.9246, 0.7982], ["O", 0.3587, 0.3232, 0.6907], ["O", 0.6609, 0.8207, 0.962], ["O", 0.5394, 0.2865, 0.9008], ["O", 0.4741, 0.4859, 0.9643], ["Si", 0.2945, 0.773, 0.7817], ["O", 0.0663, 0.9745, 0.8443], ["Si", 0.1747, 0.9007, 0.6773], ["Si", 0.9865, 0.0381, 0.9265], ["O", 0.3337, 0.1416, 0.9646], ["O", 0.3315, 0.6302, 0.9624], ["O", 0.359, 0.1365, 0.7949], ["O", 0.9067, 0.7333, 0.8051]]}, "definitions": "The barrier for holes is the channel's valence edge less the insulator's, and that for electrons is the insulator's conduction edge less the channel's. By our own rule, the glass's valence edge passes over one filled level for every 20 anions, which in oxides usually puts it 0.2 to 0.7 eV under the highest, and with nitrogen can put it further. Its conduction edge passes over up to as many empty levels that are spread over fewer than ten atoms.", "run_times": ["r²SCAN and HSE06 on the channel's crystal (8 atoms): 8 s on 16 vCPUs (Intel Xeon).", "melt, quench and vibrations of the glass with PET-MAD, 6 runs (112 atoms): 4,597 to 8,632 s each on 4 vCPUs (AMD EPYC).", "r²SCAN relaxation of the glass in the DFT code, 6 runs (112 atoms): 106 to 1,488 s each on 16 vCPUs (AMD EPYC, Intel Xeon).", "levels of the glass in the DFT code, once with HSE06 and twice with dielectric-dependent PBE0, 6 runs (112 atoms): 199 to 477 s each on 16 vCPUs (AMD EPYC, Intel Xeon).", "melt and quench of the insulator on the channel with PET-MAD, 10 runs (292 atoms): 1,307 to 2,851 s each on 16 vCPUs (AMD EPYC).", "r²SCAN relaxation of the stack in the DFT code, 10 runs (388 atoms): 196 to 830 s each on 16 vCPUs (AMD EPYC, Intel Xeon)."]}